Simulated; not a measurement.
{"series": "Guests making the same hops into vacancies of amorphous Cu₅₀Ta₅₀, in which only the guest changes", "guest": "Y", "host": "amorphous Cu₅₀Ta₅₀", "what": "One Y atom on a site of Cu or Ta, hopping into a vacancy of that site's element beside it. A real glass needn't diffuse by vacancies, which can close up, above all when it's warm.", "method": "Plane-wave PAW DFT in our DFT code, in neutral cells at the host's own lattice, with a Gaussian smearing of 0.1 eV and no vibrational terms. r²SCAN relaxed the atoms to about 0.025 eV/Å, and ran climbing-image elastic bands to 0.06, at the one k-point (¼, ¼, ¼) and without the program's default test that a top has only one unstable direction. Its energies are single points with a search for lower electronic states, on a shifted 2×2×2 mesh, with a smooth cutoff centred on 510 eV, and are extrapolated to no smearing. PBEsol and RPBE have the same structures, scaled to the host's volume in that functional, with no relaxation or search of their own, so a very low barrier can come out negative. They start from r²SCAN's state, or for a foreign guest from V to Ni afresh, with a moment on it.", "search": "The learned potential PET-MAD-S 1.6 tried 24 random vacancies, each with up to three of its nearest like atoms. 12 stayed open at both ends of a hop with a barrier, and each took its easiest such hop. r²SCAN ran 10 of them for the host's own atom, and these are among those that it confirmed. So they aren't a fair sample of all its sites, and probably favour that atom over a guest. A guest starts from that atom's band. The potential also relaxed three bowed paths for it, and r²SCAN ran the lowest that went another way, if that was about as low. Other neighbours' hops, and the vacancy's way back round the guest, weren't tried.", "definitions": "The substitution energy is that of exchanging a host atom for the guest, with both elements as reservoirs. It and the binding count from any lower state to which the host relaxed once its atom was put back (host_settled_by_eV). A vacancy's formation energy is against its own element too. The binding is positive where the guest makes the vacancy cheaper to form. The barrier is the path's top over its start. The activation over the host's own atom is the guest's barrier, less that atom's on the same hop and less the binding. An element's reference is its crystal, relaxed in each functional: hexagonal close-packed Y (μB an atom: 0.7 in r²SCAN, though the real metal is no magnet); face-centred cubic Cu; body-centred cubic Ta. A rate is (kT/h) exp(−barrier/kT), with that prefactor assumed, for a guest that is already at the start. It ignores the hop back, and so is no rate of diffusion. Neighbours lie within 0.45 Å of the sum of the two covalent radii. Charges and volumes are Bader's, and are null where the program warned of unstable basins at or beside the guest, and for Be, whose charges proved erratic. Moments are Hirshfeld's, and in a host that is otherwise no magnet a small one on the cell alone may be an artefact. atoms_near lists those within 3.6 Å of the guest, by their x, y and z from it in Å. band is at the one k-point, and gives each image's distance of the guest from its start in Å, and its energy in eV. Of the other bands, an unfinished one was usually stopped as too high, so its top is no saddle, and one to no well ends under 0.05 eV below its top. band's_warnings are the program's own codes. estimated_change_at_a_relaxed_volume_eV comes from the pressures and the bulk modulus, and isn't included in any value.", "lab_check": "This missed its check. In 14 cases in glasses of metals alone, changes between guests in the main method's mean activation over the host's own atom were set against those in measured activation energies of diffusion (Hahn et al., 1987; Dörner and Mehrer, 1991; Sharma et al., 1994; Faupel et al., 2003). They were off by a mean of 0.28 eV, or 99% of their measured size, and 3 of the 6 over 0.3 eV had the right sign. No barrier, binding, substitution energy or vacancy's energy was checked by itself.", "known_errors": "Sites differ, and one guest's barriers in one host scatter by a median 60% of their mean. A missed path leaves a barrier too high. Twice as many bowed paths from another seed moved 48 barriers by a mean of 0.000 eV (0.0% of their mean size). Going from the one k-point to the mesh moved 1309 barriers of voids and vacancies by a mean of 0.05 eV (5% of their mean size), and a 3×3×3 mesh then moved 16 voids' barriers by a mean of 0.02 eV (1% of their mean size). VASP's r²SCAN, on the same structures, differed from 23 barriers by a mean of 0.005 eV (0.5% of their mean size). The test of a top's order left 13 voids' barriers unchanged, 12 of them in metallic glasses. Three more, in trial cells of nitrides, gave no comparison, as the repeat found a lower start. No larger cell was tried.", "the_host": {"cells": "3 periodic cells with no surface, chosen from four or five for a low energy and no strong Bragg peak, though so small a cell can be partly ordered or demixed. Learned potentials quenched them from the melt (NEP89, under 1 GPa, at about 2 K/ps; PET-MAD-S 1.6 at about 50 K/ps). The learned PET-MAD-S 1.6 annealed each briefly and kept whichever of 550 or more local disturbances, swaps of unlike atoms among them, lowered it, and r²SCAN relaxed it to about zero stress. Such a glass can still settle further, and a deposited film can be more porous, less pure or crystalline.", "atoms_in_a_cell": {"Cu": 50, "Ta": 50}, "in_r²SCAN_without_spin": {"density_g_cm3": 13.54, "one_cell's_rough_bulk_modulus_GPa": 190, "states_at_the_Fermi_level_per_eV_and_atom": 0.66}}, "over_the_hops": {"on_Cu_sites": {"substitution_energy_eV": {"count": 2, "mean": {"r²SCAN": 1.6, "PBEsol": 1.43, "RPBE": 1.42}, "r²SCAN's_range": [1.54, 1.67], "r²SCAN's_standard_error": 0.07, "methods'_agreement_beyond_0.05_eV": {"on_each_member's_sign": {"agree": 2, "disagree": 0}, "on_each_pair's_order": {"agree": 0, "disagree": 0, "too_close_to_tell": 1}}}, "binding_to_the_vacancy_eV": {"count": 2, "mean": {"r²SCAN": 0.93, "PBEsol": 0.89, "RPBE": 0.88}, "r²SCAN's_range": [-0.12, 1.99], "r²SCAN's_standard_error": 1.06, "methods'_agreement_beyond_0.05_eV": {"on_each_member's_sign": {"agree": 2, "disagree": 0}, "on_each_pair's_order": {"agree": 1, "disagree": 0}}}, "barrier_eV": {"count": 1, "mean": {"r²SCAN": 0.39, "PBEsol": 0.42, "RPBE": 0.3}, "methods'_agreement_beyond_0.05_eV": {"on_each_member's_sign": {"agree": 1, "disagree": 0}}}, "activation_over_the_host's_own_atom_eV": {"count": 1, "mean": {"r²SCAN": -0.63, "PBEsol": -0.55, "RPBE": -0.59}, "methods'_agreement_beyond_0.05_eV": {"on_each_member's_sign": {"agree": 1, "disagree": 0}}}}, "on_Ta_sites": {"substitution_energy_eV": {"count": 2, "mean": {"r²SCAN": 0.98, "PBEsol": 0.84, "RPBE": 0.84}, "r²SCAN's_range": [0.54, 1.42], "r²SCAN's_standard_error": 0.44, "methods'_agreement_beyond_0.05_eV": {"on_each_member's_sign": {"agree": 2, "disagree": 0}, "on_each_pair's_order": {"agree": 1, "disagree": 0}}}, "binding_to_the_vacancy_eV": null, "barrier_eV": null, "activation_over_the_host's_own_atom_eV": null}}, "hops": [{"hop": 1, "cell": 1, "between_sites_of": "Cu", "no_barrier": "From both sites the guest relaxed to within 1 Å of one place, so it makes no hop between them.", "doubts": ["At the start, the guest lies over 1 Å from its place in the hop of the host's own atom."], "substitution_energy_eV": {"r²SCAN": 1.54, "PBEsol": 1.4, "RPBE": 1.3}, "binding_to_the_vacancy_eV": {"r²SCAN": 1.99, "PBEsol": 1.91, "RPBE": 1.85}, "barrier_of_the_host's_own_atom_eV": {"r²SCAN": 0.41, "PBEsol": 0.36, "RPBE": 0.22}, "vacancy's_formation_energy_with_no_guest_eV": {"r²SCAN": 1.81, "PBEsol": 1.83, "RPBE": 1.63}, "in_r²SCAN": {"with_no_vacancy": {"distance_from_the_site_Å": 0.5, "neighbours": {"Cu": {"count": 5, "shortest_Å": 2.53, "mean_Å": 2.81}, "Ta": {"count": 9, "shortest_Å": 2.91, "mean_Å": 3.21}}, "charge_e": 1.33, "volume_Å³": 14.3, "moment_μB": 0.0}, "at_the_start": {"neighbours": {"Cu": {"count": 4, "shortest_Å": 2.98, "mean_Å": 3.24}, "Ta": {"count": 12, "shortest_Å": 2.85, "mean_Å": 3.3}}, "charge_e": 1.37, "volume_Å³": 15.3, "moment_μB": 0.0, "atoms_near": "Ta 1.95 -1.40 1.54; Ta -2.81 0.60 -0.08; Cu -1.09 1.44 -2.38; Ta 1.89 -1.20 -2.01; Ta -1.46 1.75 2.06; Cu -1.19 2.82 -0.45; Ta 2.71 1.46 0.60; Ta -1.22 -1.28 -2.63; Cu 0.71 3.02 1.05; Ta 0.32 -3.24 -0.75; Ta -2.33 -0.98 2.40; Ta -2.55 -2.33 -0.45"}}}, {"hop": 2, "cell": 1, "between_sites_of": "Ta", "no_barrier": "From both sites the guest relaxed to within 1 Å of one place, so it makes no hop between them.", "no_binding": "The guest's places with and without the vacancy are 1.5 Å apart, so the difference between two sites might count as binding.", "doubts": ["At the start, the guest lies over 1 Å from its place in the hop of the host's own atom."], "substitution_energy_eV": {"r²SCAN": 1.42, "PBEsol": 1.23, "RPBE": 1.24}, "barrier_of_the_host's_own_atom_eV": {"r²SCAN": 0.62, "PBEsol": 0.58, "RPBE": 0.61}, "vacancy's_formation_energy_with_no_guest_eV": {"r²SCAN": 2.24, "PBEsol": 2.27, "RPBE": 2.0}, "in_r²SCAN": {"with_no_vacancy": {"distance_from_the_site_Å": 0.2, "neighbours": {"Cu": {"count": 4, "shortest_Å": 2.73, "mean_Å": 2.77}, "Ta": {"count": 10, "shortest_Å": 2.7, "mean_Å": 3.13}}, "charge_e": 1.27, "volume_Å³": 13.9, "moment_μB": 0.0}, "at_the_start": {"neighbours": {"Cu": {"count": 8, "shortest_Å": 2.67, "mean_Å": 3.13}, "Ta": {"count": 11, "shortest_Å": 3.01, "mean_Å": 3.54}}, "charge_e": 1.59, "volume_Å³": 15.2, "moment_μB": 0.0, "atoms_near": "Cu 0.67 0.24 -2.58; Cu 1.85 -1.07 1.74; Cu -0.20 0.21 2.77; Ta -1.96 1.58 -1.64; Ta -2.38 1.59 1.05; Ta 2.74 -1.30 -0.83; Cu 0.67 2.48 -1.90; Cu -0.33 -2.18 2.42; Ta 0.63 -3.23 0.22; Cu -1.51 -2.68 -1.27; Cu -2.40 -0.71 2.28; Ta -3.31 -0.84 -0.63"}}}, {"hop": 3, "cell": 2, "between_sites_of": "Ta", "no_barrier": "From both sites the guest relaxed to within 1 Å of one place, so it makes no hop between them.", "no_binding": "The guest's places with and without the vacancy are 2.3 Å apart, so the difference between two sites would count as binding.", "doubts": ["At the start, the guest lies over 1 Å from its place in the hop of the host's own atom."], "substitution_energy_eV": {"r²SCAN": 0.54, "PBEsol": 0.44, "RPBE": 0.45}, "barrier_of_the_host's_own_atom_eV": {"r²SCAN": 0.22, "PBEsol": 0.18, "RPBE": 0.2}, "vacancy's_formation_energy_with_no_guest_eV": {"r²SCAN": 2.41, "PBEsol": 2.34, "RPBE": 2.19}, "in_r²SCAN": {"with_no_vacancy": {"distance_from_the_site_Å": 0.5, "neighbours": {"Cu": {"count": 7, "shortest_Å": 2.57, "mean_Å": 2.87}, "Ta": {"count": 8, "shortest_Å": 2.98, "mean_Å": 3.32}}, "charge_e": 1.46, "volume_Å³": 14.2, "moment_μB": 0.0}, "at_the_start": {"neighbours": {"Cu": {"count": 6, "shortest_Å": 2.61, "mean_Å": 2.93}, "Ta": {"count": 11, "shortest_Å": 3.05, "mean_Å": 3.5}}, "charge_e": 1.56, "volume_Å³": 14.7, "moment_μB": 0.0, "atoms_near": "Cu -0.36 2.49 0.69; Cu 2.11 -1.36 0.80; Cu -0.87 2.03 -1.65; Cu 1.90 1.45 1.42; Ta -0.64 -2.56 1.52; Ta -0.99 -0.39 -2.91; Ta 0.54 -2.78 -1.30; Ta -2.23 -1.99 -0.91; Cu 1.01 -0.59 2.96; Ta -3.16 0.79 -0.73; Ta -3.04 -0.90 1.46"}}}, {"hop": 4, "cell": 3, "between_sites_of": "Cu", "barrier_eV": {"r²SCAN": 0.39, "PBEsol": 0.42, "RPBE": 0.3}, "end_over_start_eV": {"r²SCAN": -0.16, "PBEsol": -0.1, "RPBE": -0.32}, "substitution_energy_eV": {"r²SCAN": 1.67, "PBEsol": 1.45, "RPBE": 1.54}, "binding_to_the_vacancy_eV": {"r²SCAN": -0.12, "PBEsol": -0.13, "RPBE": -0.08}, "activation_over_the_host's_own_atom_eV": {"r²SCAN": -0.63, "PBEsol": -0.55, "RPBE": -0.59}, "barrier_of_the_host's_own_atom_eV": {"r²SCAN": 1.14, "PBEsol": 1.1, "RPBE": 0.97}, "vacancy's_formation_energy_with_no_guest_eV": {"r²SCAN": 0.45, "PBEsol": 0.48, "RPBE": 0.47}, "log10_of_the_hop's_rate_per_s": {"100 °C": {"r²SCAN": 7.7, "PBEsol": 7.3, "RPBE": 8.9, "spread": 1.6}, "400 °C": {"r²SCAN": 10.3, "PBEsol": 10.0, "RPBE": 10.9, "spread": 0.9}}, "in_r²SCAN": {"with_no_vacancy": {"distance_from_the_site_Å": 0.5, "neighbours": {"Cu": {"count": 8, "shortest_Å": 2.65, "mean_Å": 2.92}, "Ta": {"count": 7, "shortest_Å": 2.81, "mean_Å": 3.19}}, "charge_e": 1.3, "volume_Å³": 14.0, "moment_μB": 0.0}, "at_the_start": {"neighbours": {"Cu": {"count": 7, "shortest_Å": 2.6, "mean_Å": 2.86}, "Ta": {"count": 8, "shortest_Å": 2.83, "mean_Å": 3.28}}, "charge_e": 1.26, "volume_Å³": 14.0, "moment_μB": 0.0, "atoms_near": "Cu 1.78 1.28 1.39; Cu -0.41 0.40 -2.60; Cu 1.63 1.80 -1.20; Cu -1.02 -2.42 0.74; Ta -2.66 -0.38 -0.89; Ta 1.97 -1.69 1.13; Ta -1.87 0.18 2.17; Cu 0.57 -0.41 2.87; Ta 1.64 -1.29 -2.24; Ta -0.82 2.77 -1.03; Cu -0.80 -2.47 -1.71; Cu -2.47 1.97 0.68; Ta 3.57 0.05 -0.37"}, "at_the_top": {"neighbours": {"Cu": {"count": 6, "shortest_Å": 2.58, "mean_Å": 2.89}, "Ta": {"count": 9, "shortest_Å": 2.64, "mean_Å": 3.28}}, "charge_e": 1.24, "volume_Å³": 14.4, "moment_μB": 0.0, "atoms_near": "Cu -1.61 -1.45 1.40; Cu -0.94 1.54 -1.84; Cu -1.82 -1.43 -1.24; Ta 1.57 -0.53 2.05; Ta 1.60 0.70 -2.03; Ta -2.95 0.90 -0.11; Cu 1.01 2.24 1.91; Cu 1.28 2.86 -0.53; Ta -1.69 1.06 2.53; Ta 2.90 -1.46 -0.35; Cu -0.51 -0.62 -3.19; Ta 3.15 1.22 0.48; Ta -1.18 3.30 0.15"}, "moving_most_across_the_top": "the guest", "at_the_end": {"neighbours": {"Cu": {"count": 5, "shortest_Å": 2.58, "mean_Å": 2.89}, "Ta": {"count": 10, "shortest_Å": 2.82, "mean_Å": 3.32}}, "charge_e": 1.33, "volume_Å³": 14.6, "moment_μB": 0.0}, "jump_Å": 2.59, "neighbours_left_behind": 8, "other_atoms_that_moved_over_1_Å": ["Ta 1.5", "Cu 1.1"], "band": [[0.0, 0.0], [0.2, 0.11], [0.5, 0.29], [1.1, 0.42], [1.4, 0.45], [1.8, 0.3], [2.4, 0.11], [2.6, -0.01]], "moved_with_spin": false, "rise_in_the_cell's_pressure_from_start_to_top_GPa": 0.25, "estimated_change_at_a_relaxed_volume_eV": {"barrier": -0.01}}}], "run_times": ["r²SCAN relaxations and elastic bands in our DFT code, for a hop into a vacancy, 3 runs (99 atoms): 32 to 36 s each on one H200.", "searches for lower electronic states, and single points in r²SCAN, PBEsol and RPBE, in our DFT code, 6 runs (99 to 100 atoms): 49 to 163 s each on one H200.", "a search for paths on the learned potential PET-MAD-S 1.6, 4 runs (99 atoms): 42 to 650 s each on 4 vCPUs (AMD EPYC).", "r²SCAN relaxations and elastic bands in our DFT code, for a hop into a vacancy, 5 runs (99 atoms): 19 to 47 s each on one H100.", "searches for lower electronic states, and single points in r²SCAN, PBEsol and RPBE, in our DFT code, 9 runs (99 to 100 atoms): 53 to 148 s each on one H100.", "r²SCAN relaxations in our DFT code, of a guest on the host's site, 4 runs (100 atoms): 241 to 397 s each on 8 vCPUs (AMD EPYC 9755).", "r²SCAN relaxation of an element's crystal in our DFT code, 3 runs (1 to 2 atoms): 9 to 22 s each on 8 vCPUs (AMD EPYC).", "PBEsol relaxation of an element's crystal in our DFT code, 3 runs (1 to 2 atoms): 7 to 14 s each on 8 vCPUs (AMD EPYC).", "RPBE relaxation of an element's crystal in our DFT code, 3 runs (1 to 2 atoms): 8 to 13 s each on 8 vCPUs (AMD EPYC)."]}